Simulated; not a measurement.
{"formula": "Ca3InSn2", "space_group": "P4/mmm", "property": "orbital make-up of the electronic states", "method": {"name": "r²SCAN, with Löwdin's projections of the states", "program": "our DFT code", "known_error": "In our tests on 61 crystals, our DFT code and VASP agreed within 0.05 eV on a centre and 1 point on a share nine times in ten, but another choice of orbitals often changes a share by 10 to 60% of itself, and typically moves a centre by 0.1 eV, or by 0.3 for an early metal's d and 0.7 for a metal's p."}, "notes": ["Our DFT code projects the states on free atoms' orbitals, made orthogonal by Löwdin's method, and our own script averages over energy, so counts and shares are approximate.", "A shell's centre is the mean energy of the middle 80% of its filled states, over all its element's atoms, and its marks are the means around their 10% and 90% points. Its count includes its share of the bonds, so a formally empty shell has one too.", "Energies are from the Fermi level, and states are counted down to −17 eV. A shell may have gaps between its marks, so its centre is a mean and needn't be a level. Weight in a distant band can pull a mark far out, and the centre too.", "Densities of states are of both spins, and are converged to about 5%, except beside narrow peaks and in dips. Those at the Fermi level are averaged over about 0.1 eV, so beside a steep edge they take in its tail.", "The rest of the states lies in shells that aren't named, such as most elements' outer s, or in no orbital, as between the atoms. Most metals' empty p shells aren't projected on, so their neighbours' counts and shares take in part of that weight.", "The empty d shell of Ca is projected on for the shares, and not for the counts.", "The d shell of Ca is wide enough to take in part of the neighbours' states, so its weight at the Fermi level can be too high.", "These states are calculated without spin–orbit coupling, which would split In 5p and Sn 5p."], "structure": {"cell": {"a": 3.824, "c": 11.659}, "sites": [["Ca", "1a", 0, 0, 0], ["Ca", "2g", 0, 0, 0.3354], ["In", "1d", 0.5, 0.5, 0.5], ["Sn", "2h", 0.5, 0.5, 0.1741]], "relaxed_in": "r²SCAN", "starting_structure": "a calculated one from the Alexandria database"}, "values": {"filled_shells": {"In 5s": {"electrons_per_atom": 1.6, "centre_eV": -5.33, "lower_mark_eV": -6.7, "upper_mark_eV": -2.4}, "In 5p": {"electrons_per_atom": 2.6, "centre_eV": -1.75, "lower_mark_eV": -4.7, "upper_mark_eV": -0.5}, "Sn 5s": {"electrons_per_atom": 1.8, "centre_eV": -7.25, "lower_mark_eV": -8.4, "upper_mark_eV": -3.9}, "Sn 5p": {"electrons_per_atom": 3.5, "centre_eV": -2.01, "lower_mark_eV": -3.9, "upper_mark_eV": -0.5}}, "states_at_the_fermi_level_per_eV_per_atom": 0.39, "mean_states_per_eV_per_atom_in_ranges_from_the_fermi_level": {"−1.5 to 0 eV": 0.47, "−0.3 to 0 eV": 0.38, "0 to 0.3 eV": 0.4, "0 to 1.5 eV": 0.6}, "shares_at_the_fermi_level_percent": {"Sn 5p": 42, "Ca 3d": 29, "In 5p": 16, "Sn 5s": 5, "In 5s": 3, "the rest": 6}, "states_at_the_fermi_level_per_eV_per_atom_of_its_element": {"Ca 3d": 0.22, "In 5s": 0.06, "In 5p": 0.38, "Sn 5s": 0.056, "Sn 5p": 0.49}}, "ground_state": {"method": "r²SCAN", "program": "our DFT code", "energy_above_hull_meV_per_atom": 88, "magnetic_order": "none"}, "notes_on_the_results": {"notes": ["Within 1.5 eV of the Fermi level the density of states, per eV and atom and averaged over about 0.1 eV, is highest (0.96) at +1.35 eV. Within 1.5 eV of the Fermi level it is lowest (0.38) at −0.10 eV."]}, "run_times": {"this_property": ["Our DFT code, r²SCAN single point with density of states, 2 runs (6 atoms, 243 k-points, 1,734-point k-mesh for the density of states): 26 s each on 4 vCPUs (AMD EPYC).", "Of these, the runs added for the analysis of the shells (methods run: r²SCAN) used 1.7 vCPU-minutes.", "Of these, the runs added for the analysis of the Fermi level (methods run: r²SCAN) used 1.7 vCPU-minutes.", "A calculation may also rest on runs that weren't added for it."]}}